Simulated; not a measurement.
{"subject": "A step of wet etching: the Ge–O bond of Ge(GeH₃)₃–OGeH₃, attacked in water by H₂O₂, keeping its O–O bond, with 3 further water molecules", "context": "The cluster is a free molecule that stands for one site of germanium's native oxide, with no lattice to hold it. The etchant is met in peroxide baths. Clusters and etchants are crossed systematically, so this needn't be a workable etch, and one step's rate isn't a film's etch rate.", "cluster_smiles": "[GeH3][Ge:1]([GeH3])([GeH3])[O:2][GeH3]", "etchant_smiles": "[OH:3]O", "numbered_atoms": "1 is the centre, 2 leaves it, and 3 or an atom like it attacks. Protons on N, O, S and halogens are free to move, so the names are of the starting forms.", "total_charge": 0, "method": {"search": "A learned potential (OrbMol-v2), with a correction for the solvent that we fitted to DFT, searched at random for the complexes, intermediates and saddles, with protons passing directly or by way of the other molecules. It kept only paths on which the named etchant breaks the named bond, though a water may bind the centre too, and which leave the cluster's other bonds whole. So an attack by another of the molecules, on another bond or on a capping group may be faster. Most of that search ran on a quicker network that we taught to copy the potential, which then refined the lowest. All structures are closed shells, so no path by way of radicals, or of the solid's own electrons and holes, was searched.", "structures_and_vibrations": "B3LYP-D4 in PySCF, in a C-PCM continuum of water with SMD's radii (but at least 2 Å for metals), then converged the lowest candidates, followed each saddle downhill to both its ends by relaxations in short steps, and gave the vibrations, by differences of its forces. Its basis is def2-SVP on H to F, and def2-TZVP on heavier atoms without the main groups' f functions, with diffuse functions on N, chalcogens and halogens. Every structure, vibration and energy here is from DFT or beyond. ", "energies": "Final energies are single points by PySCF, in the def2-TZVPD basis with density fitting, in SMD's continuum of water at 25 °C, with SMD18's radii for Br and I and at least 2 Å for each metal. Elements past Kr have def2's scalar-relativistic core potentials, and there is no other relativity, no spin–orbit coupling and no counterpoise correction. The second continuum is C-PCM, with 1.2 times the van der Waals radii (1.32 Å for H, and at least 2.4 Å for metals) and no surface tensions. The values in a vacuum are on the same structures. There most ions with two or more negative charges don't bind their last electrons, which only the basis holds in.", "charges_and_bond_orders": "Charges, Wiberg's bond orders (both in intrinsic atomic orbitals) and frontier levels are ωB97M-V's in SMD. Atoms are numbered by their lines in that point's own structure, and angles are in degrees.", "free_energies": "A free energy adds to each method's energy the zero-point and thermal terms of a rigid rotor and harmonic oscillator, with Grimme's free-rotor entropy for soft modes, at 1 mol/L. Each state is the lowest arrangement that was found for it, with no symmetry number or entropy of conformers, so values are for one bond. Changes of conformer and of hydrogen bonds, the moves of protons away from an intermediate's centre or within the reactants' and products' complexes, and a metal's uptake of water are all taken to be fast.", "barriers_and_rates": "The barrier is the largest rise in free energy along the path, from the separate reactants, their complex, or any intermediate that is reached before that rise's top. B3LYP-D4, with estimated thermal terms, judges which minima off the path are so reached. But where such a minimum seemed deep enough to raise the barrier, and its way in lay within about 30 kJ/mol of that top, ωB97M-V at 25 °C settles it for all methods. Every method's barrier is along the path that is lowest by ωB97M-V, which needn't be its own lowest. Rates are Eyring's, with no tunnelling or recrossing. The continuum is that of pure water at 25 °C at every temperature, which is a rough stand-in for a hot or concentrated bath, and its own entropy is counted in the energy. Bringing molecules together costs a gas's entropy here, so a barrier from the separate reactants probably grows too fast with temperature, by roughly 15 kJ/mol in 100 K, and these rates give no reliable activation energy."}, "known_errors": "These calculations missed their check against measurements, in every method. On 31 measured rates of molecules in water, ωB97M-V's barriers are 13 kJ/mol (17%) off on average, which is over a hundredfold in rate. It orders 49 of 53 clearly different pairs of molecules' rates rightly, but its differences are about as far off as the measured ones are large. Against 19 etch rates of Si, Ge and their compounds, each taken as one site's barrier, it's 27 kJ/mol (30%) off, and orders only 16 of 21 clear pairs rightly, so it doesn't predict selectivities. Its 22 activation energies are 30 kJ/mol (51%) too low on average. No molecule tested an oxidation, fluoride's attack on Si, or any bond of Si or Ge but Si–O, and nothing tested HfO₂, ZrO₂, a low-k film or any III–V compound but AlN. In our own tests, three new searches in place of the one, with an earlier and less thorough way of following them up, moved 102 barriers by 4 kJ/mol (6%) on average, 13 of them by over 10, and by at most 26. Converging and vibrating the structures again in a triple-zeta basis on every atom moved 21 smaller cases' barriers by 1.2 kJ/mol (1.4%) on average, and by at most 4. The forces leave out the grid's response. Adding it, on a finer grid, moved 34 structures' free energies by 0.3 kJ/mol on average (0.4% of a typical barrier), and by at most 3.", "separate_reactants": {"about": "The zero of every level is the cluster alone at 1 mol/L, and the etchant together with its waters at 1 mol/L, each in the continuum.", "cluster": {"centre": "Ge3", "centre's_charge": 0.45, "centre's_neighbours": [{"atoms": "Ge3–O2", "group": "O(Ge), which leaves", "length_ang": 1.835, "bond_order": 0.74, "charge": -0.94, "hydrogen_bonds_accepted": 0}, {"atoms": "Ge3–Ge4", "group": "GeH₃", "length_ang": 2.442, "bond_order": 0.96, "charge": 0.28, "angle_from_the_leaving_atom": 103}, {"atoms": "Ge3–Ge5", "group": "GeH₃", "length_ang": 2.449, "bond_order": 0.95, "charge": 0.25, "angle_from_the_leaving_atom": 108}, {"atoms": "Ge3–Ge6", "group": "GeH₃", "length_ang": 2.45, "bond_order": 0.95, "charge": 0.25, "angle_from_the_leaving_atom": 108}], "highest_filled_eV": -8.904, "lowest_empty_eV": 1.01}, "etchant_with_its_waters": {"molecules": "H₂O₂ + 3 H₂O", "highest_filled_eV": -10.452}}, "mechanism": "direct: no adduct of the new group was found to lie on the path", "lowest_path_found": [{"point": "the reactants' complex", "molecules": "Ge₅H₁₂O + H₂O₂ + 3 H₂O", "free_energy_at_25_C_kJ_per_mol": {"ωB97M-V": 16.2, "PBE0-D3(BJ)": 14.8, "r²SCAN-D4": 12.7, "LC-ωPBE-D3(BJ)": 16.6, "ωB97M-V in C-PCM": 28.9}, "energy_without_thermal_terms_by_ωB97M-V_kJ_per_mol": -47.9, "centre": "Ge2", "centre's_charge": 0.42, "centre's_neighbours": [{"atoms": "Ge2–O5", "group": "O(Ge), which leaves", "length_ang": 1.86, "bond_order": 0.69, "charge": -0.87, "hydrogen_bonds_accepted": 2}, {"atoms": "Ge2–Ge1", "group": "GeH₃", "length_ang": 2.443, "bond_order": 0.97, "charge": 0.28, "angle_from_the_leaving_atom": 104}, {"atoms": "Ge2–Ge3", "group": "GeH₃", "length_ang": 2.447, "bond_order": 0.96, "charge": 0.27, "angle_from_the_leaving_atom": 107}, {"atoms": "Ge2–Ge4", "group": "GeH₃", "length_ang": 2.448, "bond_order": 0.96, "charge": 0.27, "angle_from_the_leaving_atom": 106}]}, {"point": "held point 1", "what": "No lower saddle was found for this part, in which Ge2–O7 forms and Ge2–O5 breaks. In its place this is the structure relaxed with Ge2–O7 held apart, from which DFT falls to the bonded side when it's let go.", "force_left_on_that_bond_eV_per_ang": 0.07, "free_energy_at_25_C_kJ_per_mol": {"ωB97M-V": 107.9, "PBE0-D3(BJ)": 109.0, "r²SCAN-D4": 105.7, "LC-ωPBE-D3(BJ)": 108.8, "ωB97M-V in C-PCM": 137.2}, "energy_without_thermal_terms_by_ωB97M-V_kJ_per_mol": 58.5, "centre": "Ge2", "centre's_charge": 0.38, "centre's_neighbours": [{"atoms": "Ge2–O5", "group": "OH(Ge), which leaves", "length_ang": 1.945, "bond_order": 0.56, "charge": -0.76, "hydrogen_bonds_accepted": 0}, {"atoms": "Ge2–Ge1", "group": "GeH₃", "length_ang": 2.445, "bond_order": 0.97, "charge": 0.31, "angle_from_the_leaving_atom": 98}, {"atoms": "Ge2–Ge3", "group": "GeH₃", "length_ang": 2.443, "bond_order": 0.96, "charge": 0.3, "angle_from_the_leaving_atom": 101}, {"atoms": "Ge2–Ge4", "group": "GeH₃", "length_ang": 2.451, "bond_order": 0.97, "charge": 0.29, "angle_from_the_leaving_atom": 105}, {"atoms": "Ge2–O7", "group": "O(O)", "length_ang": 3.458, "bond_order": 0, "charge": -0.67, "hydrogen_bonds_accepted": 1, "angle_from_the_leaving_atom": 154}]}, {"point": "the products' complex", "molecules": "Ge₄H₁₀O₂ + GeH₄O + 3 H₂O", "free_energy_at_25_C_kJ_per_mol": {"ωB97M-V": 23.7, "PBE0-D3(BJ)": 21.5, "r²SCAN-D4": 16.6, "LC-ωPBE-D3(BJ)": 27.4, "ωB97M-V in C-PCM": 31.3}, "energy_without_thermal_terms_by_ωB97M-V_kJ_per_mol": -37.7, "centre": "Ge2", "centre's_charge": 0.42, "centre's_neighbours": [{"atoms": "Ge2–O5", "group": "OH(Ge), which leaves", "length_ang": 3.917, "bond_order": 0, "charge": -0.83, "hydrogen_bonds_accepted": 2}, {"atoms": "Ge2–Ge1", "group": "GeH₃", "length_ang": 2.446, "bond_order": 0.96, "charge": 0.28}, {"atoms": "Ge2–Ge3", "group": "GeH₃", "length_ang": 2.449, "bond_order": 0.96, "charge": 0.27}, {"atoms": "Ge2–Ge4", "group": "GeH₃", "length_ang": 2.444, "bond_order": 0.96, "charge": 0.28}, {"atoms": "Ge2–O8", "group": "O(O)", "length_ang": 1.885, "bond_order": 0.66, "charge": -0.48, "hydrogen_bonds_accepted": 1}]}], "barrier": {"at_25_C_kJ_per_mol": {"ωB97M-V": 107.9, "PBE0-D3(BJ)": 109.0, "r²SCAN-D4": 105.7, "LC-ωPBE-D3(BJ)": 108.8, "ωB97M-V in C-PCM": 137.2}, "range_over_the_methods_kJ_per_mol": 31.5, "that_range_as_percent_of_ωB97M-V's_barrier": 29, "by_ωB97M-V_it_runs": "from the separate reactants to held point 1", "its_parts_by_ωB97M-V_kJ_per_mol": {"energy_in_a_vacuum": 117.4, "the_continuum": -58.9, "zero_point_energy": -4.0, "thermal_enthalpy": 0.9, "minus_T_times_entropy": 52.6}, "the_same_rise_by_the_structures'_B3LYP-D4_kJ_per_mol": 96.1}, "rates": [{"celsius": 25, "barrier_by_ωB97M-V_kJ_per_mol": 107.9, "log10_of_the_rate_per_second_with_1_mol_per_L_of_etchant": {"ωB97M-V": -6.1, "PBE0-D3(BJ)": -6.3, "r²SCAN-D4": -5.7, "LC-ωPBE-D3(BJ)": -6.3, "ωB97M-V in C-PCM": -11.2}, "log10_of_the_dilute_rate_constant_from_the_separate_reactants_by_ωB97M-V_L_per_mol_s": -6.1}, {"celsius": 80, "barrier_by_ωB97M-V_kJ_per_mol": 118.4, "log10_of_the_rate_per_second_with_1_mol_per_L_of_etchant": {"ωB97M-V": -4.6, "PBE0-D3(BJ)": -4.8, "r²SCAN-D4": -4.3, "LC-ωPBE-D3(BJ)": -4.8, "ωB97M-V in C-PCM": -9.0}}], "another_path": {"mechanism": "associative: the centre takes a new group, and the bond breaks afterwards", "points": ["the reactants' complex", {"point": "saddle 1", "what": "Between the two ends of its descents, Ge2–O7 forms.", "unstable_mode_per_cm": "32i", "that_mode_mostly_changes": ["Ge2–O7"], "free_energy_at_25_C_kJ_per_mol": {"ωB97M-V": 109.6, "PBE0-D3(BJ)": 113.5, "r²SCAN-D4": 109.1, "LC-ωPBE-D3(BJ)": 112.5, "ωB97M-V in C-PCM": 133.5}, "energy_without_thermal_terms_by_ωB97M-V_kJ_per_mol": 53.0, "centre": "Ge2", "centre's_charge": 0.38, "centre's_neighbours": [{"atoms": "Ge2–O5", "group": "OH(Ge), which leaves", "length_ang": 1.965, "bond_order": 0.54, "charge": -0.76, "hydrogen_bonds_accepted": 0}, {"atoms": "Ge2–Ge1", "group": "GeH₃", "length_ang": 2.442, "bond_order": 0.96, "charge": 0.32, "angle_from_the_leaving_atom": 100}, {"atoms": "Ge2–Ge3", "group": "GeH₃", "length_ang": 2.456, "bond_order": 0.97, "charge": 0.28, "angle_from_the_leaving_atom": 103}, {"atoms": "Ge2–Ge4", "group": "GeH₃", "length_ang": 2.447, "bond_order": 0.96, "charge": 0.32, "angle_from_the_leaving_atom": 97}, {"atoms": "Ge2–O7", "group": "OH(O)", "length_ang": 3.063, "bond_order": 0.04, "charge": -0.47, "hydrogen_bonds_accepted": 0, "angle_from_the_leaving_atom": 148}]}, {"point": "intermediate 1", "what": "an adduct", "molecules": "Ge₅H₁₄O₃ + 3 H₂O", "free_energy_at_25_C_kJ_per_mol": {"ωB97M-V": 85.7, "PBE0-D3(BJ)": 92.1, "r²SCAN-D4": 86.0, "LC-ωPBE-D3(BJ)": 90.9, "ωB97M-V in C-PCM": 98.2}, "energy_without_thermal_terms_by_ωB97M-V_kJ_per_mol": 29.2, "centre": "Ge2", "centre's_charge": 0.38, "centre's_neighbours": [{"atoms": "Ge2–O5", "group": "OH(Ge), which leaves", "length_ang": 2.455, "bond_order": 0.18, "charge": -0.81, "hydrogen_bonds_accepted": 0}, {"atoms": "Ge2–Ge1", "group": "GeH₃", "length_ang": 2.442, "bond_order": 0.97, "charge": 0.31, "angle_from_the_leaving_atom": 87}, {"atoms": "Ge2–Ge3", "group": "GeH₃", "length_ang": 2.446, "bond_order": 0.96, "charge": 0.3, "angle_from_the_leaving_atom": 84}, {"atoms": "Ge2–Ge4", "group": "GeH₃", "length_ang": 2.44, "bond_order": 0.96, "charge": 0.3, "angle_from_the_leaving_atom": 83}, {"atoms": "Ge2–O8", "group": "OH(O)", "length_ang": 2.049, "bond_order": 0.43, "charge": -0.38, "hydrogen_bonds_accepted": 0, "angle_from_the_leaving_atom": 178}]}, {"point": "held point 2", "what": "No lower saddle was found for this part, in which Ge2–O5 breaks. In its place this is the structure relaxed with Ge2–O5 held apart, from which DFT falls to the bonded side when it's let go.", "force_left_on_that_bond_eV_per_ang": 0.04, "free_energy_at_25_C_kJ_per_mol": {"ωB97M-V": 95.1, "PBE0-D3(BJ)": 97.9, "r²SCAN-D4": 93.5, "LC-ωPBE-D3(BJ)": 97.5, "ωB97M-V in C-PCM": 113.0}, "energy_without_thermal_terms_by_ωB97M-V_kJ_per_mol": 41.8, "centre": "Ge2", "centre's_charge": 0.39, "centre's_neighbours": [{"atoms": "Ge2–O5", "group": "OH(Ge), which leaves", "length_ang": 3.459, "bond_order": 0, "charge": -0.87, "hydrogen_bonds_accepted": 0}, {"atoms": "Ge2–Ge1", "group": "GeH₃", "length_ang": 2.442, "bond_order": 0.97, "charge": 0.31, "angle_from_the_leaving_atom": 69}, {"atoms": "Ge2–Ge3", "group": "GeH₃", "length_ang": 2.453, "bond_order": 0.96, "charge": 0.29, "angle_from_the_leaving_atom": 101}, {"atoms": "Ge2–Ge4", "group": "GeH₃", "length_ang": 2.443, "bond_order": 0.96, "charge": 0.29, "angle_from_the_leaving_atom": 71}, {"atoms": "Ge2–O8", "group": "OH(O)", "length_ang": 1.955, "bond_order": 0.55, "charge": -0.37, "hydrogen_bonds_accepted": 0, "angle_from_the_leaving_atom": 159}], "other_imaginary_modes_counted_as_real_per_cm": ["4i"]}, "the products' complex"], "barrier_at_25_C_kJ_per_mol": {"ωB97M-V": 109.6, "PBE0-D3(BJ)": 113.5, "r²SCAN-D4": 109.1, "LC-ωPBE-D3(BJ)": 112.5, "ωB97M-V in C-PCM": 133.5}}, "net_reaction": {"about": "That bond's reaction with the neutral reagent, between separate molecules in the continuum with no explicit water, each at 1 mol/L but for water, which is pure. Against eight measured equilibria, ωB97M-V's net reactions are 28 kJ/mol (109%) too favourable for the four in which HF replaces a borate's OH, and 6 (47%) off on average for the rest.", "smiles": "OO + [GeH3][O][Ge]([GeH3])([GeH3])[GeH3] >> O[O][Ge]([GeH3])([GeH3])[GeH3] + [OH][GeH3]", "free_energy_at_25_C_kJ_per_mol": {"ωB97M-V": -3.1, "PBE0-D3(BJ)": -0.5, "r²SCAN-D4": -6.2, "LC-ωPBE-D3(BJ)": 2.5, "ωB97M-V in C-PCM": 1.0}, "energy_without_thermal_terms_by_ωB97M-V_kJ_per_mol": 2.4}, "other_saddles_or_held_points": {"about": "These are the structures' own B3LYP-D4 energies, with no thermal terms, above the reactants' complex. None is on the paths above.", "list": [{"between": ["the products' complex", "a side reaction's product"], "is_a_saddle": true, "energy_kJ_per_mol": 97.9, "changing_bonds_ang": ["Ge–O 2.75"]}, {"between": ["the reactants' complex", "an adduct"], "is_a_saddle": true, "energy_kJ_per_mol": 100.0, "changing_bonds_ang": ["Ge–O 2.61"]}]}, "starts_in_the_search": 9079, "doubts": ["Some of these results are doubtful; see the notes after them."], "series": ["Ge–OGeH₃, with GeH₃ or OH on the centre, in which what changes is the number of OH groups on the centre", "Ge(GeH₃)₃–OGeH₃ with each etchant"], "structures_ang": {"the separate cluster": ["Ge 2.387 -1.507 -0.501", "O 1.353 -0.585 0.665", "Ge -0.249 0.225 0.286", "Ge -0.897 1.212 2.424", "Ge -1.813 -1.510 -0.451", "Ge 0.155 1.908 -1.448", "H 3.630 -1.904 0.311", "H 1.597 -2.738 -0.983", "H 2.737 -0.577 -1.678", "H -2.254 1.930 2.282", "H 0.157 2.238 2.891", "H -1.028 0.118 3.505", "H -3.243 -0.932 -0.512", "H -1.806 -2.697 0.536", "H -1.444 -2.039 -1.852", "H -1.063 2.850 -1.552", "H 0.382 1.256 -2.827", "H 1.399 2.751 -1.096"], "the reactants' complex": ["Ge 0.794 -2.177 -1.562", "Ge -0.896 -0.416 -1.452", "Ge -0.783 1.121 -3.353", "Ge -3.140 -1.301 -1.033", "O -0.432 0.569 0.056", "Ge -1.336 2.058 0.621", "O 2.286 2.028 1.159", "O 2.207 0.878 0.292", "O 2.796 -1.518 1.572", "O 0.097 -1.079 2.237", "O 1.406 0.993 3.493", "H 0.678 -3.133 -0.360", "H 2.212 -1.575 -1.593", "H 0.569 -2.981 -2.859", "H -1.867 2.212 -3.238", "H 0.600 1.801 -3.410", "H -1.008 0.335 -4.660", "H -3.360 -2.560 -1.896", "H -4.234 -0.273 -1.379", "H -3.273 -1.688 0.454", "H -2.824 1.808 0.327", "H -1.033 2.155 2.119", "H -0.784 3.249 -0.178", "H 1.998 1.665 2.045", "H 1.220 0.773 0.145", "H 2.959 -2.167 0.870", "H 2.699 -0.659 1.098", "H 0.982 -1.434 1.999", "H 0.847 0.255 3.141", "H -0.162 -0.549 1.448", "H 0.781 1.612 3.897"], "held point 1": ["Ge 2.231 -0.604 -0.731", "Ge -0.140 -0.963 -0.257", "Ge -1.426 0.273 1.412", "Ge -0.748 -3.337 -0.321", "O -0.871 -0.229 -1.904", "Ge -2.447 -0.655 -2.826", "O 1.532 -0.783 2.764", "O 0.965 -0.649 4.115", "O 2.134 1.590 2.144", "O 1.124 3.089 0.153", "O -0.205 2.215 -2.012", "H 3.094 -1.126 0.429", "H 2.542 -1.422 -2.002", "H 2.537 0.876 -1.001", "H -0.776 1.601 1.822", "H -2.813 0.553 0.796", "H -1.620 -0.614 2.658", "H -2.279 -3.505 -0.331", "H -0.170 -3.983 0.951", "H -0.146 -4.016 -1.565", "H -2.443 0.359 -3.970", "H -2.214 -2.107 -3.242", "H -3.581 -0.472 -1.815", "H 0.273 2.499 -1.182", "H 0.008 -0.599 3.947", "H 1.885 0.601 2.392", "H 3.101 1.613 2.116", "H 0.595 3.752 0.621", "H 1.470 2.485 0.868", "H -0.618 0.775 -1.967", "H -0.990 2.781 -2.064"], "the products' complex": ["Ge -1.590 -3.929 -0.054", "Ge -1.012 -1.592 0.379", "Ge 0.345 -1.300 2.397", "Ge -2.872 -0.026 0.135", "O 0.427 1.579 -1.415", "Ge -0.501 2.463 -2.715", "O 1.297 -1.752 -1.116", "O 0.015 -1.069 -1.112", "O 2.927 1.498 1.778", "O 2.875 0.410 -0.781", "O 0.406 2.395 1.171", "H -2.283 -4.059 -1.426", "H -0.329 -4.815 -0.045", "H -2.552 -4.426 1.043", "H 0.061 0.058 3.066", "H -0.025 -2.423 3.388", "H 1.844 -1.403 2.066", "H -4.035 -0.501 1.027", "H -3.343 0.012 -1.331", "H -2.447 1.388 0.570", "H -0.324 1.683 -4.028", "H 0.161 3.845 -2.753", "H -1.975 2.530 -2.284", "H 1.929 -1.001 -0.921", "H 2.175 1.002 -1.131", "H 3.511 2.270 1.814", "H 2.019 1.869 1.639", "H 0.357 2.119 0.219", "H 2.994 0.723 0.147", "H 0.188 0.619 -1.350", "H -0.245 1.835 1.621"], "saddle 1": ["Ge -0.015 0.722 1.904", "Ge 0.839 -0.588 0.029", "Ge 2.759 -1.939 0.753", "Ge -0.265 -1.734 -1.830", "O 1.678 0.835 -1.034", "Ge 3.167 1.899 -0.631", "O -1.717 -1.799 1.204", "O -2.822 -1.219 0.434", "O -0.333 2.029 -2.047", "O -2.523 1.030 -0.858", "O -4.126 0.000 2.343", "H 0.068 -0.150 3.170", "H -1.440 1.261 1.730", "H 0.961 1.910 2.062", "H 3.801 -2.023 -0.380", "H 2.253 -3.358 1.078", "H 3.423 -1.346 2.010", "H -1.391 -0.931 -2.494", "H -0.794 -3.094 -1.338", "H 0.854 -1.980 -2.865", "H 3.841 1.123 0.498", "H 2.582 3.251 -0.217", "H 3.959 1.936 -1.940", "H -1.630 -2.685 0.816", "H -3.504 0.672 2.658", "H -1.136 1.624 -1.607", "H -2.822 1.687 -0.212", "H -2.520 0.150 -0.345", "H 0.914 1.351 -1.498", "H -0.436 1.841 -2.992", "H -3.624 -0.476 1.600"], "intermediate 1": ["Ge -1.920 -1.146 1.229", "Ge -0.117 -0.594 -0.323", "Ge 1.397 -2.391 -1.002", "Ge -0.150 1.455 -1.647", "O -1.553 -1.444 -2.124", "Ge -3.271 -0.951 -2.579", "O 0.486 1.213 1.839", "O 1.111 0.068 1.178", "O 2.206 3.203 1.593", "O 0.213 0.376 4.323", "O 3.351 1.091 0.323", "H -2.781 -2.276 0.636", "H -1.289 -1.630 2.549", "H -2.814 0.075 1.508", "H 0.868 -3.748 -0.498", "H 2.803 -2.148 -0.420", "H 1.483 -2.429 -2.541", "H -1.584 2.017 -1.693", "H 0.287 1.109 -3.084", "H 0.801 2.519 -1.073", "H -4.042 -2.249 -2.859", "H -3.760 -0.218 -1.329", "H -3.163 -0.047 -3.814", "H 1.519 2.481 1.744", "H 1.998 0.414 0.815", "H 2.587 3.384 2.465", "H 0.314 0.687 3.370", "H -1.023 -1.657 -2.909", "H -0.425 -0.350 4.270", "H 3.328 1.201 -0.641", "H 3.140 1.985 0.694"], "held point 2": ["Ge -2.349 -0.956 0.767", "Ge -0.142 -0.391 -0.112", "Ge 1.202 -2.287 -0.898", "Ge 0.157 1.718 -1.308", "O -2.533 -0.169 -2.601", "Ge -1.823 -1.470 -3.669", "O 0.260 1.223 2.126", "O 0.800 -0.017 1.560", "O 2.321 2.901 2.165", "O 3.265 0.534 1.259", "O -0.958 0.372 4.322", "H -3.256 0.285 0.800", "H -2.979 -2.040 -0.124", "H -2.176 -1.513 2.194", "H 0.279 -3.367 -1.485", "H 1.976 -2.869 0.301", "H 2.201 -1.821 -1.973", "H -1.021 2.671 -1.038", "H 0.241 1.429 -2.818", "H 1.472 2.369 -0.843", "H -2.426 -1.317 -5.077", "H -0.295 -1.300 -3.684", "H -2.263 -2.764 -2.976", "H 2.546 3.093 3.088", "H 1.815 0.152 1.416", "H 1.499 2.323 2.205", "H 3.170 1.480 1.543", "H -2.339 0.715 -2.949", "H 3.496 0.565 0.317", "H -0.499 0.687 3.486", "H -1.641 -0.237 4.005"]}, "notes_on_the_results": {"doubts": ["The highest point of the climb is held point 1, and no saddle, so the barrier is only a rough one."]}, "run_times": ["search by a learned potential (OrbMol-v2) plus a model of solvation (31 atoms): 626 s on 32 vCPUs (AMD EPYC).", "convergence of saddles, with the descents to their ends, by B3LYP-D4 in C-PCM water, in PySCF, 6 runs (31 atoms): 1,215 to 4,601 s each on 16 vCPUs (AMD EPYC, Intel Xeon).", "relaxation of the lowest candidates by B3LYP-D4 in C-PCM water, in PySCF, 3 runs (31 atoms): 881 to 1,090 s each on 16 vCPUs (AMD EPYC).", "vibrations by B3LYP-D4 in C-PCM water, in PySCF, 6 runs (31 atoms): 1,388 to 1,791 s each on 32 vCPUs (AMD EPYC, Intel Xeon).", "def2-TZVPD single points in PySCF, in four functionals in SMD water, and in ωB97M-V also in C-PCM and a vacuum, 9 runs (31 atoms): 991 to 1,748 s each on 8 vCPUs (AMD EPYC, Intel Xeon).", "search by a learned potential (OrbMol-v2) plus a model of solvation, 3 runs (13 to 18 atoms): 121 to 183 s each on 16 vCPUs (AMD EPYC).", "relaxation of the lowest candidates by B3LYP-D4 in C-PCM water, in PySCF, 2 runs (16 to 18 atoms): 229 to 352 s each on 8 vCPUs (AMD EPYC).", "vibrations by B3LYP-D4 in C-PCM water, in PySCF, 2 runs (16 to 18 atoms): 281 to 537 s each on 16 vCPUs (AMD EPYC).", "relaxation of the lowest candidates by B3LYP-D4 in C-PCM water, in PySCF, 3 runs (4 to 13 atoms): 19 to 130 s each on 4 vCPUs (AMD EPYC).", "vibrations by B3LYP-D4 in C-PCM water, in PySCF, 3 runs (4 to 13 atoms): 13 to 184 s each on 4 vCPUs (AMD EPYC, Intel Xeon).", "search by a learned potential (OrbMol-v2) plus a model of solvation, 2 runs (4 to 6 atoms): 14 to 60 s each on 4 vCPUs (AMD EPYC).", "def2-TZVPD single points in PySCF, in four functionals in SMD water, and in ωB97M-V also in C-PCM and a vacuum, 5 runs (4 to 18 atoms): 22 to 610 s each on 4 vCPUs (AMD EPYC, Intel Xeon)."]}